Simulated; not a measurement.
{"formula": "K4Au2IBr", "space_group": "P2/m", "property": "Bader charges", "method": {"name": "r²SCAN+rVV10, with Bader's analysis of the density", "program": "our DFT code", "known_error": "In our tests on over 100 crystals, our DFT code's and VASP's mean charges of an element differed by 0.01 e in the median, and by about 0.3 e at most, in perchlorates, where our DFT code's match a calculation with all the electrons."}, "notes": ["A Bader charge is not an oxidation state: in a salt it's usually smaller, and in an alloy it also counts how the atoms share the space.", "Our own script averages the atoms' charges, and gives any maximum of the density on a bond between two like atoms of a non-metal or metalloid to those atoms.", "The values leave out spin–orbit coupling.", "The remaining notes are on the crystal's structure and ground state.", "In our tests on compounds of Rh, Ir, Pd, Pt or Au with oxygen or a halogen, the gap in r²SCAN+rVV10 was typically 30 to 50% narrower than HSE06's, which may itself be too wide."], "structure": {"cell": {"a": 8.166, "b": 4.712, "c": 8.226, "beta": 109.3}, "sites": [["K", "2m", 0.2618, 0, 0.7578], ["K", "2n", 0.2585, 0.5, 0.2488], ["Au", "1a", 0, 0, 0], ["Au", "1e", 0.5, 0.5, 0], ["I", "1f", 0, 0.5, 0.5], ["Br", "1g", 0.5, 0, 0.5]], "relaxed_in": "r²SCAN+rVV10", "starting_structure": "a calculated one from the Alexandria database"}, "values": {"mean_charges_e": {"K": 0.81, "Au": -0.8, "I": -0.8, "Br": -0.84}, "mean_basin_volumes_Å3": {"K": 22.1, "Au": 51.8, "I": 58.0, "Br": 48.9}}, "ground_state": {"method": "r²SCAN+rVV10", "program": "our DFT code", "energy_above_hull_meV_per_atom": 78, "magnetic_order": "none"}, "run_times": {"this_property": ["Our DFT code, r²SCAN+rVV10 single point with Bader charges (8 atoms, 120 k-points): 36 s on 4 vCPUs (Intel Xeon)."]}}